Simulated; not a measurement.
{"material": "amorphous SiO₂/largely crystalline HfO₂ with an oxide layer of 50% In and 50% Nd", "family": "dipole layers between amorphous silica and largely crystalline hafnia", "design": {"dopant": "Nd", "codopant": "In", "share": 50}, "added_cations_1e14_per_cm2": {"In": 3.63, "Nd": 3.63}, "method": "Learned potentials made this structure. NEP89 quenched the two films, and PET-MAD relaxed them, and then, with every mass set to 25 u, melted the middle of the stack at 5000 K, held it at 3200 K for 4.5 ps, cooled it to 1400 K in 9 ps and then to 100 K, and relaxed it. r²SCAN in our DFT code at 500 eV (PAW, Γ point, dipole correction) then relaxed it for up to 12 steps, towards 0.12 eV/Å. Atoms tagged 0 stayed where the potentials put them, and those tagged 2 moved as one body. The undoped stacks' and crystalline oxides' values were calculated beforehand in our DFT code, with the same PAW files. A threshold shift is the vacuum step of a blank, which is the same stack with a layer of HfO₂, less this stack's. The learned potential is poor for open 4f shells, so it melted La in place of Nd, and only the DFT relaxation tells the two apart. There Nd is trivalent, with its 4f electrons held in the core, so their levels are left out of the gap.", "check_against_measurements": "This method missed its check: for six elements, differences between mean shifts were 0.32 V off, where 0.25 was allowed and predicting no change gives 0.44. That supports a large change's direction, and not its size. The other quantities are unchecked. No measured shift was compared for In. No measured shift was compared for Nd.", "limits": "There is no silicon channel, gate metal or fixed charge, and the layer was put at the interface by hand. The potentials have no explicit long-range electrostatics. PET-MAD's energies favour large dipoles more than r²SCAN's do, so it probably exaggerates differences between layers. The slab's free faces can set its gap. The melt's height is fixed by an assumed volume for each oxide, which the added thickness mostly repeats.", "note": "This is one small glass. Its step scatters from glass to glass by 0.6 to 1.2 V, depending on the layer, so only the mean of many is a prediction. A state's shares are as our DFT code divides it among the atoms, and another division would give other shares.", "caution": "Some of these results are doubtful; see the notes after them.", "zero_of_the_shifts": "The blank only adds HfO₂ to HfO₂, which should shift nothing, yet its vacuum step lies 0.26 ± 0.05 V from that of the stack with no layer, for an unknown cause. So the zero of these shifts is unsure by about that much, and those from the blank were mostly more negative than the measured ones.", "threshold_shift_of_all_cells_V": {"mean": -0.443, "standard_error": 0.072, "cells": 127, "mean_from_the_stack_with_no_layer": -0.181}, "r2SCAN": {"vacuum_step_hafnia_less_silica_eV": -0.471, "slab_gap_eV": 3.17, "highest_filled_state_shares": {"O": 0.95, "Si": 0.02, "Hf": 0.02, "In": 0.01, "Nd": 0.0}, "lowest_empty_state_shares": {"O": 0.56, "Si": 0.05, "Hf": 0.04, "In": 0.29, "Nd": 0.07}, "threshold_shift_V": -0.898, "largest_force_left_eV_per_angstrom": 0.351, "dopants": {"In": {"effective_coordination_number": 4.84, "oxygen_bond_angstrom": 2.12, "share_of_its_oxygens_on_Si": 0.42, "share_of_its_oxygens_on_Hf": 0.58}, "Nd": {"effective_coordination_number": 6.01, "oxygen_bond_angstrom": 2.409, "share_of_its_oxygens_on_Si": 0.35, "share_of_its_oxygens_on_Hf": 0.65}}, "Si_O_Si_bridges": 41, "oxygens_on_one_Si": 14, "O_O_bonds": 0}, "structure_from_the_learned_potentials": {"cell_angstrom": [10.5, 10.5, 29.0], "elements": "O O Si O O O O Si Si O O Si O O O Si O O Si Si Si O O Si O O O Si O O Si Si O O O O O Si Si O O O Si Si O O Si O O Si O O O O O O O O O Si O Si Si O O O O Si Si O O Si Hf O O O Hf Hf O O O Hf O Hf O Hf Hf O O Hf Hf O O O O Hf O O O O Hf Hf O Hf Hf O O O O O O O O O Hf Hf Hf Hf O O O O O Hf O O Hf O O O O Hf O O O Hf Hf O O O Hf O O O O O O In Nd Nd O In In O O O Nd Nd O O O In O O", "tags": "10001011101011000110110111110011001110110101000100010101111001010000100011221212111121222222212221121212211211221112122212211111111212221122122111111111111111111111", "positions_angstrom": [[9.66, 2.548, 10.969], [0.514, 7.755, 8.091], [7.578, 5.099, 6.13], [5.448, 2.96, 7.484], [9.98, 10.445, 11.259], [6.96, 9.418, 5.912], [5.989, 6.501, 12.676], [8.764, 9.391, 11.622], [2.64, 0.532, 9.535], [1.35, 4.02, 5.545], [1.171, 6.519, 11.835], [0.034, 3.964, 6.53], [1.264, 1.372, 9.907], [8.156, 2.928, 13.238], [3.249, 5.728, 5.776], [6.077, 6.374, 8.383], [7.47, 6.648, 5.556], [9.913, 6.177, 9.859], [10.139, 1.184, 10.191], [3.808, 7.034, 6.54], [5.416, 2.796, 11.107], [6.352, 1.564, 10.549], [5.039, 7.69, 5.711], [2.785, 5.054, 15.01], [9.296, 7.846, 11.736], [7.686, 9.692, 10.441], [4.546, 2.256, 12.324], [5.465, 5.694, 11.419], [6.71, 7.757, 7.816], [0.316, 5.029, 7.721], [6.457, 0.075, 9.833], [9.468, 3.426, 12.404], [4.504, 6.445, 7.914], [2.979, 3.756, 7.617], [8.029, 9.764, 13.045], [3.094, 0.107, 11.055], [8.088, 7.245, 14.651], [4.164, 3.02, 8.441], [10.064, 6.408, 11.462], [3.39, 6.463, 14.443], [4.05, 3.232, 5.293], [2.026, 6.148, 9.462], [5.555, 2.891, 5.878], [8.671, 7.916, 15.986], [9.461, 0.794, 8.724], [3.743, 1.508, 8.849], [9.966, 0.881, 7.194], [5.155, 9.631, 10.022], [0.534, 10.145, 6.882], [2.902, 4.169, 6.025], [2.411, 9.718, 8.621], [6.06, 6.222, 9.986], [6.595, 4.036, 5.365], [6.098, 4.174, 11.713], [0.008, 2.388, 6.918], [3.485, 5.224, 16.492], [4.969, 9.387, 12.67], [1.191, 4.936, 15.372], [3.228, 8.057, 10.987], [0.559, 6.25, 8.732], [9.084, 4.483, 5.964], [4.178, 9.336, 11.305], [1.488, 8.949, 7.535], [4.6, 3.556, 9.883], [8.576, 0.774, 6.384], [6.12, 1.372, 5.702], [6.996, 5.216, 7.665], [7.029, 0.372, 6.638], [2.572, 6.58, 10.954], [2.605, 8.134, 6.649], [6.599, 0.377, 8.263], [6.583, 7.89, 6.192], [4.106, 3.835, 19.631], [0.575, 7.75, 18.667], [6.489, 5.575, 23.699], [1.57, 0.327, 21.893], [6.914, 2.174, 18.244], [2.681, 9.074, 22.175], [2.813, 3.57, 18.207], [9.347, 3.825, 21.695], [0.526, 0.025, 18.077], [4.46, 7.039, 16.133], [3.125, 0.417, 18.097], [9.518, 3.73, 19.522], [4.046, 2.077, 23.663], [1.972, 9.083, 18.262], [0.094, 0.324, 23.28], [4.1, 0.328, 21.699], [9.295, 2.077, 23.654], [2.684, 2.077, 22.184], [7.931, 5.574, 22.171], [9.294, 5.58, 23.65], [6.49, 9.07, 23.7], [2.944, 1.97, 20.121], [1.238, 2.075, 23.707], [5.345, 0.321, 23.284], [4.097, 3.824, 21.7], [8.382, 8.96, 19.774], [0.241, 2.107, 19.818], [6.816, 3.822, 21.892], [4.542, 7.264, 19.572], [5.344, 7.322, 23.278], [2.333, 9.232, 16.287], [5.345, 3.823, 23.285], [7.932, 2.074, 22.177], [10.118, 8.633, 15.772], [0.214, 3.443, 17.656], [1.567, 3.825, 21.894], [5.434, 5.319, 19.172], [1.913, 0.224, 14.043], [9.344, 7.324, 21.688], [6.817, 0.323, 21.89], [3.067, 5.645, 20.049], [8.037, 5.625, 19.954], [1.638, 1.955, 18.338], [0.092, 3.825, 23.283], [0.73, 10.319, 15.607], [2.681, 5.576, 22.177], [1.236, 5.577, 23.701], [9.348, 0.328, 21.692], [0.082, 5.419, 19.659], [4.095, 7.322, 21.693], [6.489, 2.071, 23.704], [4.401, 0.39, 19.622], [8.081, 2.206, 20.057], [2.969, 9.095, 20.04], [6.944, 9.342, 18.204], [5.649, 0.377, 17.82], [6.003, 3.513, 16.992], [5.119, 8.732, 15.316], [8.171, 3.851, 18.021], [0.092, 7.324, 23.275], [8.132, 0.575, 18.04], [1.564, 7.325, 21.883], [4.047, 9.073, 23.65], [7.931, 9.074, 22.169], [6.848, 5.409, 17.701], [5.513, 9.139, 19.789], [6.815, 7.324, 21.882], [1.238, 9.072, 23.7], [9.378, 7.075, 19.512], [9.296, 9.075, 23.645], [4.045, 5.577, 23.655], [6.054, 5.847, 15.88], [6.102, 1.499, 14.901], [7.627, 9.101, 16.374], [5.967, 7.428, 17.978], [6.46, 8.206, 13.726], [2.332, 1.945, 12.731], [1.555, 5.566, 17.854], [9.683, 1.219, 15.285], [0.277, 3.052, 15.528], [9.513, 0.419, 19.559], [8.629, 6.875, 17.401], [3.37, 7.466, 17.935], [3.344, 3.712, 14.268], [5.783, 3.81, 14.481], [4.155, 0.281, 15.728], [9.43, 5.054, 12.127], [5.437, 2.227, 19.612], [3.802, 5.607, 11.393], [7.948, 1.024, 14.216], [1.701, 1.636, 16.246], [0.286, 3.085, 13.312]]}, "structure_after_r2SCAN": {"cell_angstrom": [10.5, 10.5, 29.0], "elements": "O O Si O O O O Si Si O O Si O O O Si O O Si Si Si O O Si O O O Si O O Si Si O O O O O Si Si O O O Si Si O O Si O O Si O O O O O O O O O Si O Si Si O O O O Si Si O O Si Hf O O O Hf Hf O O O Hf O Hf O Hf Hf O O Hf Hf O O O O Hf O O O O Hf Hf O Hf Hf O O O O O O O O O Hf Hf Hf Hf O O O O O Hf O O Hf O O O O Hf O O O Hf Hf O O O Hf O O O O O O In Nd Nd O In In O O O Nd Nd O O O In O O", "tags": "10001011101011000110110111110011001110110101000100010101111001010000100011221212111121222222212221121212211211221112122212211111111212221122122111111111111111111111", "positions_angstrom": [[9.609, 2.647, 10.754], [0.514, 7.755, 8.091], [7.578, 5.099, 6.13], [5.448, 2.96, 7.484], [10.008, 10.538, 11.23], [6.96, 9.418, 5.912], [5.88, 6.724, 12.531], [8.812, 9.449, 11.531], [2.628, 0.547, 9.491], [1.35, 4.02, 5.545], [1.148, 6.516, 11.814], [0.034, 3.964, 6.53], [1.272, 1.431, 9.864], [8.144, 2.874, 13.029], [3.249, 5.728, 5.776], [6.077, 6.374, 8.383], [7.47, 6.648, 5.556], [9.901, 6.178, 9.831], [10.137, 1.247, 10.138], [3.808, 7.034, 6.54], [5.449, 2.79, 11.165], [6.392, 1.59, 10.548], [5.039, 7.69, 5.711], [2.691, 5.14, 14.47], [9.348, 7.92, 11.624], [7.746, 9.726, 10.349], [4.644, 2.156, 12.394], [5.427, 5.74, 11.393], [6.71, 7.757, 7.816], [0.316, 5.029, 7.721], [6.474, 0.097, 9.838], [9.412, 3.456, 12.223], [4.504, 6.445, 7.914], [2.979, 3.756, 7.617], [8.049, 9.819, 12.932], [3.098, 0.164, 10.992], [8.423, 7.0, 14.168], [4.164, 3.02, 8.441], [10.041, 6.434, 11.433], [3.266, 6.603, 14.094], [4.05, 3.232, 5.293], [2.028, 6.221, 9.45], [5.555, 2.891, 5.878], [8.914, 7.745, 15.496], [9.461, 0.794, 8.724], [3.743, 1.508, 8.849], [9.966, 0.881, 7.194], [5.199, 9.631, 10.098], [0.534, 10.145, 6.882], [2.902, 4.169, 6.025], [2.411, 9.718, 8.621], [6.091, 6.163, 9.963], [6.595, 4.036, 5.365], [6.002, 4.222, 11.8], [0.008, 2.388, 6.918], [3.721, 4.91, 15.759], [4.904, 9.625, 12.744], [1.186, 5.029, 15.066], [3.21, 8.127, 11.076], [0.559, 6.25, 8.732], [9.084, 4.483, 5.964], [4.162, 9.415, 11.352], [1.488, 8.949, 7.535], [4.591, 3.498, 9.922], [8.576, 0.774, 6.384], [6.12, 1.372, 5.702], [6.996, 5.216, 7.665], [7.029, 0.372, 6.638], [2.555, 6.648, 10.954], [2.605, 8.134, 6.649], [6.599, 0.377, 8.263], [6.583, 7.89, 6.192], [4.425, 3.64, 18.955], [0.748, 7.579, 18.097], [6.618, 5.372, 23.076], [1.699, 0.124, 21.27], [6.958, 1.914, 17.621], [2.81, 8.87, 21.552], [2.974, 3.434, 17.663], [9.476, 3.622, 21.072], [0.675, -0.129, 17.451], [4.616, 6.829, 15.665], [3.245, 0.238, 17.501], [9.61, 3.541, 18.858], [4.176, 1.874, 23.04], [2.126, 8.917, 17.623], [0.224, 0.12, 22.657], [4.229, 0.124, 21.076], [9.425, 1.873, 23.032], [2.813, 1.873, 21.561], [8.06, 5.371, 21.548], [9.423, 5.376, 23.028], [6.62, 8.866, 23.077], [3.105, 1.779, 19.505], [1.367, 1.872, 23.084], [5.475, 0.118, 22.661], [4.227, 3.62, 21.077], [8.522, 8.775, 19.18], [0.357, 1.916, 19.229], [6.946, 3.619, 21.269], [4.633, 7.124, 19.036], [5.474, 7.118, 22.654], [2.458, 9.144, 15.671], [5.474, 3.619, 22.662], [8.062, 1.87, 21.554], [10.303, 8.547, 15.308], [0.378, 3.36, 17.192], [1.697, 3.621, 21.271], [5.638, 5.325, 18.987], [2.034, 0.222, 13.573], [9.474, 7.12, 21.065], [6.946, 0.12, 21.267], [3.186, 5.449, 19.422], [8.204, 5.393, 19.248], [1.83, 1.804, 17.812], [0.222, 3.621, 22.66], [0.827, 10.286, 15.13], [2.81, 5.373, 21.554], [1.366, 5.374, 23.078], [9.478, 0.125, 21.069], [0.209, 5.228, 19.107], [4.224, 7.119, 21.07], [6.619, 1.868, 23.08], [4.532, 0.168, 19.028], [8.202, 2.016, 19.381], [3.112, 8.878, 19.412], [7.057, 9.117, 17.613], [5.768, 0.119, 17.294], [5.715, 3.564, 17.167], [5.273, 8.568, 15.055], [8.243, 3.59, 17.26], [0.221, 7.121, 22.652], [8.253, 0.332, 17.411], [1.693, 7.122, 21.26], [4.176, 8.869, 23.027], [8.06, 8.87, 21.546], [6.97, 5.25, 17.423], [5.685, 8.932, 19.242], [6.944, 7.12, 21.259], [1.368, 8.868, 23.077], [9.582, 6.915, 18.93], [9.426, 8.872, 23.022], [4.175, 5.374, 23.032], [6.252, 5.607, 15.47], [6.29, 1.631, 15.121], [7.749, 8.897, 15.714], [6.055, 7.223, 17.429], [6.763, 8.18, 13.628], [2.306, 2.042, 12.384], [1.78, 5.381, 17.469], [9.817, 1.189, 14.922], [0.371, 3.058, 15.142], [9.629, 0.24, 18.934], [8.788, 6.817, 16.931], [3.451, 7.23, 17.322], [3.105, 3.863, 13.563], [5.413, 3.684, 14.469], [4.143, -0.001, 14.925], [9.356, 5.086, 12.04], [5.615, 1.915, 19.14], [3.785, 5.648, 11.287], [7.974, 1.079, 14.132], [1.866, 1.621, 15.709], [0.302, 3.104, 13.005]]}, "notes_on_the_results": {"known_limit": "Where our DFT code holds a lanthanide's 4f shell in the core, it uses pslibrary's PAW files with an added f projector. That projector was set by agreement with VASP, so a repeat in VASP isn't wholly independent. "}, "run_times": ["melt and quench of 2 cells with the learned potential PET-MAD, 64 runs (164 atoms): 2,757 to 4,960 s each on 4 vCPUs (AMD EPYC, Intel Xeon).", "r²SCAN relaxation in our DFT code, 127 runs (164 atoms): 118 to 1,465 s each on 16 vCPUs (AMD EPYC, Intel Xeon).", "HSE06 single point in our DFT code, 4 runs (164 atoms): 840 to 1,235 s each on 16 vCPUs (Intel Xeon)."]}